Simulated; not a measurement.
{"formula": "Cu3(PO4)2", "space_group": "P-1", "property": "effective masses", "method": {"name": "r²SCAN without spin–orbit coupling or phonons, as the bare bands' conductivity masses, averaged over each edge's carriers at 300 K", "program": "The DFT code and BoltzTraP2 26.3.1"}, "notes": ["A carrier's mass is the harmonic mean over directions.", "The distance to the next band is the least at one k-point, among the states within 0.1 eV of the edge.", "The moments are held in their order, which a real crystal may have lost at 300 K. Another order, even of nearly the same energy, can halve or double a heavy mass.", "Values are capped at 50 mₑ. A heavier mass is only rough, and the interpolation's noise can make it far too light.", "The remaining notes are on the crystal's structure and ground state.", "r²SCAN can choose the wrong magnetic order, or give one to a crystal that really has none."], "caution": "Some of these results are doubtful; see the notes after them.", "structure": {"cell": {"a": 4.843, "b": 5.362, "c": 6.175, "alpha": 72.96, "beta": 87.22, "gamma": 68.59}, "sites": [["Cu", "1a", 0, 0, 0], ["Cu", "2i", 0.2727, 0.2189, 0.3183], ["P", "2i", 0.359, 0.3443, 0.7802], ["O", "2i", 0.1542, 0.6393, 0.6572], ["O", "2i", 0.2275, 0.2242, 0.0064], ["O", "2i", 0.3318, 0.661, 0.1682], ["O", "2i", 0.3759, 0.1411, 0.6377]], "relaxed_in": "r²SCAN", "starting_structure": "a calculated one from the Materials Project"}, "values": {"electron_mass_mₑ": 27, "electron_masses_by_direction_mₑ": {"at 34° from the normal to the bc plane": 13, "at 36° from a": 41, "at 11° from the normal to the ab plane": "over 50"}, "electron_density_of_states_mass_mₑ": 13, "effective_density_of_conduction_states_at_300_K_per_cm3": 1.2e+21, "distance_to_the_next_conduction_band_of_its_spin_eV": 0.01, "hole_mass_mₑ": 3.0, "hole_masses_by_direction_mₑ": {"at 2° from a": 1.3, "at 17° from the normal to the ac plane": 4.8, "normal to the ab plane": "over 50"}, "hole_density_of_states_mass_mₑ": 4.3, "effective_density_of_valence_states_at_300_K_per_cm3": 2.2e+20, "distance_to_the_next_valence_band_of_its_spin_eV": 0.29}, "ground_state": {"method": "r²SCAN", "program": "dft", "energy_above_hull_meV_per_atom": 0, "magnetic_order": "antiferromagnetic"}, "notes_on_the_results": {"notes": ["Electrons: 12.9 mₑ at 34° from the normal to the bc plane, 41.3 at 36° from a and 140 at 11° from the normal to the ab plane, with a harmonic mean of 27.5. Their density-of-states mass, with all bands and valleys, is 13.5 mₑ. At the edge's own wavevector, the next band of its spin lies 0.14 eV higher. Among the states within 0.1 eV of the edge, that vertical distance falls to about 0.01 eV.", "Holes: 1.27 mₑ at 2° from a, 4.81 at 17° from the normal to the ac plane and 870 normal to the ab plane, with a harmonic mean of 3.02. Their density-of-states mass, with all bands and valleys, is 4.27 mₑ. At the edge's own wavevector, the next band of its spin lies 0.35 eV lower. Among the states within 0.1 eV of the edge, that vertical distance falls to about 0.29 eV.", "The gap of these bands, 1.24 eV, is well under HSE06's, 3.76, but HSE06 can overstate the gaps of such compounds, so either may be the nearer.", "The magnetic cell is twice as large as the crystal's primitive cell. That folds the bands, so the next band can be the same one, brought from another wavevector.", "The remaining notes are on the crystal's structure and ground state.", "Without a U, the gap in r²SCAN of a compound with moments on an open d shell can be several times too narrow."], "on_the_method": {"known_error": "We have no test on magnets or on bands as narrow as its electrons' and holes', whose masses depend strongly on the functional, and whose real carriers often hop as small polarons."}}, "run_times": {"this_property": ["r²SCAN single point with band energies, 4 runs (26 atoms, 168 k-points, spin-polarised): from 38 s (bands at 109 k-points) to 4.2 min (bands at 293 k-points) on 16 vCPUs, summing to 10 min.", "BoltzTraP2, band interpolation and Boltzmann transport (26 atoms, 10 bands, 362 irreducible k-points): 4 s on 4 vCPUs (AMD EPYC).", "Together these used 2.7 vCPU-hours."]}}